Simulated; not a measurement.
{"formula": "Sc2Cr4Si5", "space_group": "Ibam", "property": "surface energy and work function", "of": {"face": "(1 0 1)", "termination": "Si, with Sc at 0.19 Å beneath it as cut"}, "method": {"name": "r²SCAN on a slab", "program": "dft", "known_error": "In our r²SCAN tests on four faces of Fe and Ni, work functions were 0.25 to 1.0 eV too low, and Fe's mean surface energy matched measurement; other magnets' are untested."}, "notes": ["The slab was started in the crystal's magnetic order, and no other was tried at the face.", "The surface stress is rough: in our test on one face of a metal, it went from 0.8 to 1.9 N/m with the mesh and the thickness.", "The moments are sizes, for each element's outermost atoms, however deep those lie. Each is within a sphere whose radius is about 0.4 of its atom's shortest bond, so a change in that bond at the face changes the value by that alone.", "The cut breaks 19.1 Cr–Si (2.45 to 2.78 Å), 13.7 Sc–Cr (2.96 to 3.25 Å), 10.9 Sc–Si (2.69 to 2.77 Å), 5.5 Cr–Cr (2.47 to 3.06 Å), 5.5 Si–Si (2.36 to 2.73 Å) and 2.7 Sc–Sc (3.07 Å) bonds per nm², for the two new faces together.", "The slab is bare and stoichiometric. A learned potential (PET-OMat) chose its cut and starting positions, from which r²SCAN relaxed it. A reconstruction may have been missed, and no other thickness was tried.", "The remaining notes are on the crystal's structure and ground state.", "r²SCAN puts the magnetic metals Cr, Fe and Co too low in energy beside many of their compounds, so one that has been made can seem unstable, most of all where that element is among its competing phases.", "r²SCAN can give a metal moments that are too large, or that the real one lacks, and can choose the wrong order."], "caution": "The crystal's structure or ground state is in some doubt; see the notes after the results.", "structure": {"cell": {"a": 7.591, "b": 16.163, "c": 4.931}, "sites": [["Sc", "8j", 0.12, 0.1417, 0], ["Cr", "8g", 0, 0.309, 0.25], ["Cr", "8j", 0.2448, 0.4382, 0], ["Si", "4a", 0, 0, 0.25], ["Si", "8j", 0.0773, 0.5632, 0], ["Si", "8j", 0.2043, 0.7905, 0]], "relaxed_in": "r²SCAN", "starting_structure": "a calculated one from the Materials Project", "slab": {"atoms": 66, "thickness_A": 12.4, "surface_cell": {"a": 9.05, "b": 9.26, "gamma": 119.3}}}, "values": {"surface_energy_J_per_m2": 1.68, "work_function_eV": 4.01, "tensile_surface_stress_averaged_over_directions_N_per_m": 0.4, "outer_atoms_move_out_from_slab_middle_A": {"Si": -0.12}, "moment_within_spheres_of_topmost_atoms_μB": {"Cr": {"least": 2.65, "greatest": 3.06}}, "their_moment_within_spheres_in_the_crystal_μB": {"Cr": {"least": 1.39, "greatest": 1.81}}}, "ground_state": {"method": "r²SCAN", "program": "dft", "energy_above_hull_meV_per_atom": 3, "magnetic_order": "antiferromagnetic"}, "notes_on_the_results": {"notes": ["The remaining notes are on the crystal's structure and ground state.", "In its magnetic order, a distortion shifts atoms by up to 0.01 Å, which is averaged out in the structure that is given."]}, "run_times": {"this_property": ["The learned potential PET-OMat, first guess at the structure, which DFT may not use (22 atoms): 8 s on 4 vCPUs (AMD EPYC).", "The learned potential PET-OMat, screening and relaxations of candidate slabs, 5 runs: from 40 s (at most 96 atoms, 1 face) to 3.7 min (at most 96 atoms, 12 faces) on 16 vCPUs, summing to 9.8 min.", "r²SCAN relaxation in a fixed cell, 4 runs (spin-polarised, cell with vacuum): from 3.3 min (44 atoms, 32 k-points, 7 steps) to 25 min (88 atoms, 24 k-points, 7 steps) on 16 vCPUs, summing to 37 min.", "r²SCAN single point, 8 runs (spin-polarised): from 2.3 min (22 atoms, 576 k-points) to 28 min (44 atoms, 440 k-points) on 16 vCPUs (Intel Xeon), summing to 81 min.", "Together these used 34 vCPU-hours.", "These runs were for 4 cuts of its faces together."]}}